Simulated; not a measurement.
{"material": "amorphous Si₆₂Ge₂₉Ca₉ oxide", "family": "silicate glasses and oxynitrides", "design": {"base": "Si", "second": "Ca", "second_percent": 9, "third": "Ge", "third_percent": 29, "fourth": null, "fourth_percent": 0, "nitrogen": 0}, "nominal_atomic_percent": {"Ca": 3.09, "Ge": 9.97, "O": 65.64, "Si": 21.31}, "method": "One cell of this glass, which learned potentials quenched from the melt and DFT then relaxed. One cell's values scatter about the glass's. Springs kept the hot anions from pairing. So fast a quench leaves more disorder than a real glass has, and the composition may really crystallise or unmix. VASP then calculated the cells in r²SCAN+rVV10 at one k-point, without spin. A cell counts as relaxed if no force is over 0.15 eV/Å. A learned potential proposes how the ions follow a strain or a field, and directions in which it slides are pinned. That can leave one cell's modulus a fifth too high. The moduli are Voigt's averages, an upper bound. Neighbours are counted within 1.32 times the cation's usual distance to its three nearest anions, and their means are over the cations. The mean bond length averages each kind of bond's median. The formation energy is from the elements' crystals and molecules, whose runs had their own cutoff and k-meshes, with no correction. The electrons' responses are plain r²SCAN's. The spectrum is of independent electrons on a finer mesh, with the empty bands raised by HSE06's shift. Tauc's line is fitted where α is 30,000 to 200,000 per cm, and no gap is given where it ends well below the cells' lowest transitions. The index is at 633 nm, from ε∞ in a finite field, with that spectrum's dispersion.", "check_against_measurements": {"summary": "Against measurements on dense films and bulk glasses of oxides and oxynitrides, this method's mean error, and its root-mean-square error in a change, were: density 1% low and 5% (45 cases); Young's modulus 18% low and 21% (29 cases); index 1% high and 3% (34 cases); dielectric constant κ 3% low and 37% (76 cases); Tauc gap 13% low and 23% (31 cases, and 1 with no value). Over amorphous materials of all sorts, they were 1% high and 2% for 50 bond lengths, and 1% high and 13% for 53 coordination numbers. No formation energy or thermal conductivity was compared.", "properties": {"density": {"bar": "met", "least_change_taken_as_resolved": "12%"}, "Young's modulus": {"bar": "missed, with an error in a change of 21% (23% among films), against a bar of 11% and 64% for predicting no change", "least_change_taken_as_resolved": "26%"}, "refractive index": {"bar": "missed, with an error in a change of 4.1% among films, against a bar of 3.5% and 19% for predicting no change", "least_change_taken_as_resolved": "7%"}, "dielectric constant κ": {"bar": "missed, with an error in a change of 37% (45% among films), against a bar of 15% and 90% for predicting no change", "least_change_taken_as_resolved": "57%"}, "Tauc gap": {"bar": "missed, with an error in a change of 23%, against a bar of 9% and 39% for predicting no change", "least_change_taken_as_resolved": "26%"}, "mean bond length": {"bar": "missed, with an error in a change of 2.7% among films, against a bar of 2% and 22% for predicting no change", "least_change_taken_as_resolved": "4%"}, "mean coordination number": {"bar": "missed, with an error in a change of 13% (15% among films), against a bar of 10% and 69% for predicting no change", "least_change_taken_as_resolved": "17%"}}}, "atoms_in_the_cell": {"Ca": 3, "Ge": 10, "O": 67, "Si": 22}, "density_g_per_cm3": 2.701, "youngs_modulus_gpa": 59.743, "mean_coordination": 4.171, "mean_bond_length_angstrom": 1.741, "formation_energy_ev_per_atom": -2.656, "static_dielectric_constant": 4.702, "refractive_index": 1.528, "tauc_gap_ev": 5.69, "bulk_modulus_gpa": 32.169, "shear_modulus_gpa": 25.092, "electronic_dielectric_constant": 2.304, "hse06_gap_between_levels_at_gamma_ev": 4.733, "failures": [], "structure_from_the_learned_potential": {"cubic_cell_side_angstrom": 11.617, "positions_angstrom": {"Ca": [[7.114, 3.964, 10.38], [7.675, 9.548, 1.307], [4.696, 10.179, 2.112]], "Ge": [[1.749, 4.658, 11.113], [8.481, 1.145, 9.156], [0.202, 2.732, 3.193], [7.686, 6.604, 9.002], [0.55, 10.735, 7.085], [10.356, 5.105, 10.96], [5.439, 7.532, 11.059], [8.958, 3.01, 1.577], [11.194, 11.444, 10.084], [10.263, 3.603, 8.174]], "O": [[5.097, 4.425, 2.19], [2.039, 8.885, 11.139], [11.076, 2.224, 7.448], [9.521, 0.285, 10.236], [9.585, 6.816, 5.489], [3.341, 8.874, 3.128], [5.867, 10.066, 5.877], [0.465, 1.316, 10.093], [2.077, 11.545, 7.105], [0.313, 8.455, 1.435], [3.003, 1.0, 9.336], [7.605, 3.703, 2.45], [11.183, 0.02, 5.997], [5.42, 5.761, 11.531], [3.126, 2.376, 7.096], [8.76, 2.86, 8.803], [6.653, 0.984, 5.926], [9.222, 1.593, 5.618], [2.47, 7.385, 6.27], [11.073, 4.411, 9.457], [1.92, 10.727, 1.367], [5.664, 2.007, 3.124], [2.418, 1.453, 0.216], [1.729, 6.714, 3.358], [6.352, 11.421, 0.684], [8.18, 7.469, 7.594], [4.053, 7.69, 9.996], [8.321, 10.666, 5.313], [8.43, 1.441, 0.98], [11.463, 10.444, 11.455], [6.545, 5.255, 8.475], [0.023, 5.398, 4.88], [10.532, 6.757, 11.492], [0.073, 6.679, 7.186], [3.387, 0.905, 2.549], [0.639, 9.138, 6.474], [0.786, 1.346, 2.321], [6.668, 9.95, 3.3], [4.632, 0.231, 7.43], [10.157, 2.926, 2.771], [0.205, 4.435, 0.252], [9.284, 8.22, 1.676], [7.42, 8.148, 5.105], [2.094, 3.37, 9.967], [3.135, 4.424, 0.532], [5.651, 8.645, 0.697], [8.741, 5.542, 9.869], [2.924, 4.824, 6.019], [4.089, 6.586, 4.35], [6.134, 2.588, 0.586], [3.644, 2.795, 4.568], [1.773, 8.134, 8.667], [4.834, 6.389, 6.857], [0.133, 2.363, 4.893], [7.202, 5.648, 5.96], [5.285, 3.817, 6.528], [4.419, 0.3, 4.765], [1.859, 6.253, 10.436], [3.775, 6.683, 1.737], [7.098, 1.451, 10.213], [10.949, 6.228, 2.442], [9.969, 4.683, 6.856], [8.356, 0.195, 7.726], [9.133, 3.999, 0.134], [1.088, 4.185, 2.913], [6.877, 7.709, 10.05], [11.434, 10.523, 8.648]], "Si": [[5.381, 11.582, 6.028], [8.082, 7.026, 6.012], [3.568, 6.322, 5.842], [8.175, 0.448, 6.106], [7.073, 9.69, 4.807], [3.742, 3.442, 6.06], [1.997, 1.803, 10.314], [6.97, 1.164, 0.247], [2.075, 0.71, 1.602], [1.029, 9.589, 0.568], [0.531, 5.672, 3.365], [10.61, 7.447, 1.386], [5.969, 5.244, 6.925], [4.255, 1.545, 3.764], [3.19, 0.891, 7.74], [2.436, 7.719, 10.085], [10.82, 1.594, 5.953], [10.757, 5.902, 6.111], [1.232, 7.811, 7.185], [3.224, 7.324, 3.152], [6.109, 3.196, 2.133], [4.328, 5.338, 1.097]]}}, "structure_relaxed_by_dft": {"cubic_cell_side_angstrom": 11.596, "positions_angstrom": {"Ca": [[7.09, 3.953, 10.364], [7.659, 9.539, 1.313], [4.68, 10.173, 2.077]], "Ge": [[1.733, 4.65, 11.105], [8.456, 1.144, 9.138], [0.214, 2.73, 3.194], [7.68, 6.583, 8.974], [0.539, 10.713, 7.061], [10.328, 5.093, 10.939], [5.428, 7.499, 11.048], [8.947, 3.0, 1.578], [11.168, 11.437, 10.075], [10.255, 3.592, 8.164]], "O": [[5.08, 4.417, 2.217], [2.045, 8.883, 11.113], [11.07, 2.202, 7.448], [9.488, 0.278, 10.226], [9.587, 6.812, 5.479], [3.336, 8.878, 3.112], [5.868, 10.044, 5.874], [0.44, 1.346, 10.097], [2.072, 11.516, 7.065], [0.328, 8.434, 1.434], [2.969, 0.982, 9.32], [7.6, 3.703, 2.457], [11.143, 0.014, 5.974], [5.407, 5.726, 11.517], [3.119, 2.369, 7.083], [8.742, 2.863, 8.79], [6.633, 0.992, 5.919], [9.203, 1.621, 5.613], [2.471, 7.387, 6.252], [11.07, 4.411, 9.439], [1.932, 10.711, 1.361], [5.669, 1.999, 3.143], [2.417, 1.463, 0.219], [1.729, 6.712, 3.348], [6.315, 11.399, 0.676], [8.166, 7.46, 7.568], [4.046, 7.66, 9.98], [8.307, 10.669, 5.275], [8.404, 1.43, 0.984], [11.445, 10.428, 11.441], [6.542, 5.229, 8.448], [0.029, 5.372, 4.862], [10.517, 6.75, 11.467], [0.087, 6.64, 7.178], [3.401, 0.898, 2.538], [0.607, 9.108, 6.464], [0.795, 1.337, 2.33], [6.636, 9.945, 3.283], [4.622, 0.22, 7.436], [10.141, 2.899, 2.781], [0.189, 4.407, 0.263], [9.277, 8.227, 1.681], [7.422, 8.14, 5.075], [2.109, 3.378, 9.947], [3.107, 4.412, 0.566], [5.658, 8.613, 0.706], [8.736, 5.526, 9.845], [2.908, 4.825, 6.006], [4.09, 6.586, 4.337], [6.117, 2.59, 0.603], [3.613, 2.792, 4.545], [1.772, 8.122, 8.65], [4.832, 6.373, 6.845], [0.153, 2.362, 4.896], [7.198, 5.636, 5.931], [5.272, 3.807, 6.482], [4.398, 0.303, 4.78], [1.84, 6.249, 10.435], [3.771, 6.682, 1.725], [7.072, 1.462, 10.196], [10.932, 6.21, 2.431], [9.952, 4.661, 6.833], [8.346, 0.192, 7.703], [9.103, 3.98, 0.126], [1.105, 4.179, 2.897], [6.861, 7.678, 10.028], [11.423, 10.52, 8.637]], "Si": [[5.37, 11.557, 6.034], [8.078, 7.016, 5.983], [3.564, 6.319, 5.829], [8.161, 0.465, 6.085], [7.062, 9.681, 4.787], [3.721, 3.437, 6.039], [1.985, 1.811, 10.297], [6.943, 1.165, 0.249], [2.081, 0.713, 1.602], [1.035, 9.574, 0.571], [0.539, 5.662, 3.351], [10.597, 7.437, 1.383], [5.966, 5.223, 6.898], [4.25, 1.538, 3.765], [3.176, 0.881, 7.726], [2.429, 7.706, 10.067], [10.803, 1.594, 5.945], [10.746, 5.878, 6.095], [1.227, 7.792, 7.171], [3.223, 7.325, 3.14], [6.104, 3.195, 2.154], [4.315, 5.318, 1.112]]}}, "run_times": ["melt and quench on the learned potential PET-MAD-S 1.6 (with VASP's single points, to correct its pressure), 6 runs (99 to 102 atoms): 7,404 to 17,343 s each on 4 vCPUs (AMD EPYC).", "r²SCAN+rVV10 relaxation in VASP, 6 runs (99 to 102 atoms): 667 to 1,685 s each on 16 vCPUs (AMD EPYC, Intel Xeon).", "r²SCAN response to a field in VASP, 4 runs (99 to 102 atoms): 1,419 to 3,426 s each on 16 vCPUs (AMD EPYC, Intel Xeon).", "r²SCAN+rVV10 force constants in VASP, 4 runs (99 to 102 atoms): 1,470 to 1,972 s each on 16 vCPUs (AMD EPYC).", "r²SCAN+rVV10 elastic constants in VASP, 6 runs (99 to 102 atoms): 1,557 to 3,550 s each on 16 vCPUs (AMD EPYC, Intel Xeon).", "HSE06 levels in VASP, 4 runs (99 to 102 atoms): 158 to 360 s each on 16 vCPUs (AMD EPYC).", "r²SCAN optical spectrum in VASP, 4 runs (99 to 102 atoms): 928 to 1,260 s each on 16 vCPUs (AMD EPYC).", "r²SCAN response to a field in VASP (again, by damped steps, as the Born charges had missed their sum rule) (99 atoms): 3,709 s on 16 vCPUs (AMD EPYC)."]}